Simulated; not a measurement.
{"formula": "Mo2NiIr", "space_group": "Pmm2", "property": "magnetic ground state among collinear orders", "method": {"name": "r²SCAN", "program": "dft", "known_error": "On metals of V to Ni other than oxides and halides in our tests, it told rightly whether a magnet has a net moment or is an antiferromagnet in 82 of 96, made strong magnets' net moments 14% too large on average, and gave moments to 13 of 22 that have no magnetic order. Its competing phases and elements may have used any of our builds. Put on one zero, their energies agreed within 0.13 meV per atom in nine of ten, but about one magnetic run in fifty ended in another state."}, "notes": ["The moments are spins alone, and a site's is that within a sphere whose radius is about 0.4 of its atom's shortest bond.", "The values with spin–orbit coupling rest on a further run, with no atom moved and the spins started along c. All the others leave it out.", "Moments that are too large can reverse the polarisation's sign, as they do in iron.", "This is the lowest state found from ten collinear starts.", "In our tests r²SCAN made most magnetic metals' net moments too large, a few by over half. A weak moment can be several times too large, and even a large one may not be real."], "caution": "Some of these results are doubtful; see the notes after them.", "structure": {"cell": {"a": 2.711, "b": 4.327, "c": 4.753}, "sites": [["Mo", "1a", 0, 0, 0], ["Mo", "1b", 0, 0.5, 0.3432], ["Ni", "1c", 0.5, 0, 0.4934], ["Ir", "1d", 0.5, 0.5, 0.8255]], "relaxed_in": "r²SCAN", "starting_structure": "a calculated one from the Alexandria database"}, "values": {"magnetic_order": "ferromagnetic", "kind_of_order_is_decided_in_this_method": false, "net_moment_μB_per_formula_unit": 0.12, "magnetisation_T": 0.026, "site_moments_μB": {"Ni": 0.14}, "spin_polarisation_at_fermi_level_percent": -4, "with_spin_orbit": {"sizes_of_spin_moments_μB": {"Ni": 0.14}, "net_spin_moment_μB_per_formula_unit": 0.13}, "without_it_on_the_same_k_points": {"sizes_of_spin_moments_μB": {"Ni": 0.15}, "net_spin_moment_μB_per_formula_unit": 0.14}}, "ground_state": {"method": "r²SCAN", "program": "dft", "energy_above_hull_meV_per_atom": 34}, "notes_on_the_results": {"notes": ["Its moments are too faint for the states to be ranked, so the kind of order isn't decided.", "The polarisation is averaged over about 0.1 eV, and is negative since it favours the minority spin.", "DFT often gives a metal weak moments that the real one lacks, so this one's may not be real."]}}